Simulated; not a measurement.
{"formula": "Rb3Ta(O2)4", "space_group": "I-42m", "property": "dielectric response", "method": {"name": "r²SCAN perturbation theory, at 0 K", "program": "dft", "known_error": "In our tests against measurements, in r²SCAN, electronic permittivities under 5, in transition metals' compounds, were typically 10% off (4 crystals), and static ones under 20 were 4% off (85, mostly measured at room temperature)."}, "notes": ["The indices and the reflectance, at normal incidence, hold well below the gap and above the vibrations, and the polarisability is by Clausius and Mossotti's relation. A single permittivity is a mean over directions, and the single index and the reflectance follow from the mean electronic permittivity. The principal indices are listed lowest first, and the birefringence is their spread.", "Tensors have x along a and y in the plane of a and b, and a Born tensor is that of the atom at its site's listed position, with a row for each direction of the field. An element's sites are numbered in the structure's order.", "The listed frequencies are harmonic, at Γ and transverse, with each degenerate set given once. Stability away from Γ wasn't calculated.", "The static permittivity is for a cell that keeps its shape, so it leaves out any part from a piezoelectric strain.", "The values leave out spin–orbit coupling.", "The remaining notes are on the crystal's structure and ground state.", "In a wide-gap oxide of Ti, V, Nb, Ta, Mo or W, the gap in r²SCAN is typically 0 to 15% below the measured edge of absorption, by our tests."], "structure": {"cell": {"a": 7.096, "c": 7.977}, "sites": [["Rb", "2a", 0, 0, 0], ["Rb", "4d", 0, 0.5, 0.25], ["Ta", "2b", 0, 0, 0.5], ["O", "8i", 0.135, 0.135, 0.3153], ["O", "8i", 0.2045, 0.2045, 0.4809]], "relaxed_in": "r²SCAN", "starting_structure": "a calculated one from the Materials Project"}, "values": {"static_permittivity": 7.98, "electronic_permittivity": 2.61, "ionic_permittivity": 5.37, "refractive_index": 1.62, "principal_refractive_indices": [1.612, 1.612, 1.625], "birefringence": 0.013, "reflectance_below_the_gap": 0.055, "electronic_polarisability_Å3_per_formula_unit": 16.8, "static_permittivity_tensor": [[6.3, 0, 0], [0, 6.3, 0], [0, 0, 11.3]], "electronic_permittivity_tensor": [[2.6, 0, 0], [0, 2.6, 0], [0, 0, 2.64]], "born_charges_e": [{"site": "Rb1", "mean": 1.39, "tensor": [[1.32, 0, 0], [0, 1.32, 0], [0, 0, 1.53]]}, {"site": "Rb2", "mean": 1.27, "tensor": [[1.36, 0.07, 0], [-0.07, 1.36, 0], [0, 0, 1.1]]}, {"site": "Ta", "mean": 3.99, "tensor": [[4.38, 0, 0], [0, 4.38, 0], [0, 0, 3.22]]}, {"site": "O1", "mean": -0.99, "tensor": [[-0.84, -0.14, 0.39], [-0.14, -0.84, 0.39], [0.28, 0.28, -1.27]]}, {"site": "O2", "mean": -0.99, "tensor": [[-1.26, -0.53, 0.03], [-0.53, -1.26, 0.03], [0.11, 0.11, -0.46]]}], "infrared_active_frequencies_cm-1": [41, 66, 86, 100, 111, 141, 202, 245, 292, 413, 462, 520, 547, 876, 881], "permittivity_that_each_adds": [2.19, 0.06, 0.55, 0.49, 1.01, 0.06, 0.21, 0.11, 0.12, 0.29, 0.01, 0.14, 0.09, 0.02, 0.01], "other_optical_frequencies_cm-1": [64, 101, 206, 254, 269, 306, 524, 570, 901], "highest_polar_longitudinal_frequency_cm-1": 885}, "measured": ["The measured highest Raman-active phonon that isn't an LO mode is 831 cm⁻¹, at room temperature, by Raman scattering, on a powder (Haxhillazi, thesis, 2003).", "A measured frequency includes anharmonicity, which a harmonic one leaves out, and a mode that the measurement doesn't see can lie higher."], "ground_state": {"method": "r²SCAN", "program": "dft", "energy_above_hull_meV_per_atom": 96, "magnetic_order": "none"}, "notes_on_the_results": {"notes": ["Of the 5.37 that the ions add to the mean permittivity, 2.19 comes from the vibration at 41 cm⁻¹ (kinetic energy 76% Rb, 13% Ta and 11% O), 1.01 from that at 111 cm⁻¹ (69% Rb, 16% Ta and 15% O) and 0.55 from that at 86 cm⁻¹ (88% Rb). The polar vibrations' mean frequency, weighted by what each adds and taken over inverse squares, is 59 cm⁻¹.", "The lowest optical vibration's kinetic energy is 76% Rb, 13% Ta and 11% O, and the highest one's 100% O."]}, "run_times": {"this_property": ["r²SCAN DFPT Γ-point phonons, permittivity and Born charges with their ground state (12 atoms, 75 k-points, further k-points of its own for the field's response): 15 s on 16 vCPUs (AMD EPYC)."]}}